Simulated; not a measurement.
{"material": "amorphous Ga₀.₆Sr₀.₄O₁.₃ on 4H-SiC", "family": "amorphous insulators on GaN and silicon carbide", "design": {"channel": "4H-SiC", "host": "Ga", "guest": "Sr", "share": 0.4, "nitrogen": 0}, "what": "one cell of amorphous Ga₀.₆Sr₀.₄O₁.₃", "formula": "Ga30Sr20O65", "method": "Quenched from the melt with the learned potential PET-MAD, which also gave the vibrations, and relaxed with its cell in r²SCAN (our DFT code). The gap with vibrations is from one snapshot, so its difference from the gap at rest is noisy. A gap is at Γ. It passes over one filled level for every 20 anions, and up to as many empty ones that are spread over fewer than ten atoms. The optical permittivity is from r²SCAN in VASP.", "check_against_measurements": {"summary": "Barriers for holes were compared with 18 photoemission values from three groups, mostly of simple oxides on GaN. A change of insulator within one group's values was 0.63 eV off, against 1.03 eV for predicting no change, but among the metal oxides alone it was hardly better than predicting no change. Barriers for electrons failed the same check (1.6 eV off, no better than no change), and oxynitrides, the interface's own dipole and the other properties are unchecked.", "properties": {"barrier for holes": {"bar": "missed, with an error in a change of 0.63 eV, where 0.5 was allowed and predicting no change gives 1.03", "least_change_taken_as_resolved": "0.65 eV"}}, "failed": {"barrier for electrons": "an error in a change of 1.63 eV, against a bar of 0.50 and 1.60 for predicting no change"}}, "known_limit": "Against 12 measured cases on GaN and SiC, ten of this method's conduction edges were within about 0.8 eV, as often high as low. MgO's was about 3 eV too low, and that of an oxide of Al and Ti 1.5 eV too high. So a change in the barrier for electrons between insulators was no better than predicting none.", "caveats": ["By our own rule, a cell is partly crystallised if its cations' strongest Bragg peak is over half a perfect crystal's. Glassy ones have 0.15 to 0.4 of it, and some lie between.", "The hybrid's gaps of these glasses can miss those of real films by about 2 eV either way. Silica's is 9.9 eV against a measured 8.9 (Afanas'ev and Stesmans, 2000), and MgO's barriers on GaN are 2.3 eV for holes and 0.1 for electrons, against a measured 1.2 and 2.8 (Supardan and colleagues, 2019)."], "quench_ps": 13.8, "partly_crystallised": false, "density_g_cm3": 4.584, "optical_permittivity_zz": 3.171, "gap_ev": {"r2scan": 2.798, "hse06": 3.875, "dielectric_dependent_pbe0": 5.228, "dielectric_dependent_pbe0_with_vibrations": 5.049}, "cations": {"Ga": {"anions_around": 4.1, "median_bond_angstrom": 1.86}, "Sr": {"anions_around": 6.05, "median_bond_angstrom": 2.569}}, "largest_force_left_ev_angstrom": 0.055, "structure_from_learned_potential": {"lattice_angstrom": [[12.097, 0.0, 0.0], [0.0, 12.097, 0.0], [0.0, 0.0, 12.097]], "sites_fractional": [["O", 0.9159, 0.6409, 0.1191], ["Ga", 0.0221, 0.7189, 0.2], ["O", 0.6938, 0.0553, 0.8202], ["O", 0.5194, 0.4007, 0.4858], ["Ga", 0.7371, 0.8982, 0.4571], ["O", 0.0129, 0.8682, 0.1827], ["Sr", 0.2011, 0.9111, 0.1282], ["Sr", 0.326, 0.082, 0.381], ["Ga", 0.374, 0.8205, 0.9431], ["Sr", 0.7943, 0.8064, 0.7347], ["O", 0.4186, 0.5451, 0.0224], ["Ga", 0.0531, 0.2802, 0.3886], ["O", 0.3941, 0.1782, 0.5594], ["Sr", 0.3472, 0.1606, 0.0388], ["O", 0.0497, 0.4307, 0.3932], ["Sr", 0.8218, 0.9505, 0.1846], ["Ga", 0.3628, 0.9935, 0.812], ["Ga", 0.7037, 0.5395, 0.5887], ["O", 0.1572, 0.1743, 0.3444], ["Sr", 0.993, 0.4228, 0.6041], ["O", 0.4094, 0.515, 0.2987], ["O", 0.1765, 0.6153, 0.7517], ["Sr", 0.521, 0.6515, 0.1687], ["O", 0.6709, 0.5555, 0.282], ["O", 0.3781, 0.9137, 0.5215], ["Sr", 0.8891, 0.5191, 0.2936], ["O", 0.6391, 0.2094, 0.5812], ["O", 0.2334, 0.8759, 0.339], ["Sr", 0.6139, 0.9426, 0.9776], ["O", 0.6886, 0.2119, 0.2544], ["O", 0.7965, 0.144, 0.0766], ["Ga", 0.8222, 0.5444, 0.8227], ["O", 0.615, 0.3558, 0.0724], ["O", 0.1493, 0.6418, 0.1864], ["O", 0.594, 0.302, 0.7959], ["O", 0.195, 0.4767, 0.943], ["O", 0.0998, 0.99, 0.56], ["Ga", 0.9214, 0.6936, 0.4888], ["Sr", 0.4857, 0.7452, 0.6247], ["O", 0.9522, 0.0498, 0.8897], ["Sr", 0.1788, 0.611, 0.4116], ["Ga", 0.4297, 0.5301, 0.4507], ["Ga", 0.1838, 0.3497, 0.8575], ["O", 0.2554, 0.0034, 0.7105], ["Ga", 0.6594, 0.2074, 0.1013], ["Ga", 0.8815, 0.2556, 0.1365], ["Sr", 0.5677, 0.3828, 0.2805], ["O", 0.3046, 0.4955, 0.5384], ["O", 0.5581, 0.144, 0.0049], ["O", 0.3118, 0.9642, 0.9526], ["O", 0.8638, 0.6734, 0.8891], ["Ga", 0.2378, 0.9152, 0.5887], ["O", 0.7258, 0.7882, 0.353], ["O", 0.9913, 0.6979, 0.3545], ["Ga", 0.1334, 0.2045, 0.1929], ["Ga", 0.9858, 0.9236, 0.636], ["O", 0.7114, 0.6013, 0.7303], ["O", 0.4708, 0.8258, 0.0616], ["O", 0.0198, 0.6177, 0.5749], ["O", 0.6603, 0.8535, 0.5897], ["Ga", 0.6074, 0.0948, 0.3095], ["Ga", 0.5869, 0.1612, 0.857], ["O", 0.8032, 0.597, 0.48], ["Ga", 0.2646, 0.5139, 0.6804], ["Ga", 0.3171, 0.5713, 0.9125], ["O", 0.36, 0.023, 0.1897], ["O", 0.4496, 0.8579, 0.8102], ["O", 0.7554, 0.8332, 0.0365], ["O", 0.3799, 0.6823, 0.4647], ["Sr", 0.1383, 0.1664, 0.6608], ["O", 0.2681, 0.7145, 0.9431], ["Sr", 0.2674, 0.483, 0.1524], ["O", 0.9598, 0.2835, 0.0068], ["Ga", 0.7046, 0.2959, 0.689], ["Ga", 0.6767, 0.6547, 0.3922], ["O", 0.4943, 0.1914, 0.352], ["Sr", 0.5591, 0.4778, 0.9004], ["Sr", 0.5432, 0.0233, 0.6116], ["O", 0.8729, 0.0207, 0.6654], ["O", 0.0607, 0.254, 0.835], ["Ga", 0.0341, 0.1531, 0.9583], ["O", 0.2436, 0.2918, 0.1497], ["Ga", 0.8022, 0.694, 0.0311], ["Ga", 0.3595, 0.8147, 0.3944], ["O", 0.6851, 0.5905, 0.0355], ["Ga", 0.0988, 0.7112, 0.6673], ["O", 0.8507, 0.9834, 0.3855], ["Ga", 0.7366, 0.4499, 0.0618], ["O", 0.2942, 0.2505, 0.8714], ["O", 0.1202, 0.1048, 0.074], ["O", 0.8948, 0.8301, 0.5455], ["O", 0.0121, 0.814, 0.7393], ["Ga", 0.5087, 0.2511, 0.4936], ["O", 0.1933, 0.3782, 0.7028], ["O", 0.587, 0.6059, 0.5135], ["Ga", 0.4696, 0.9215, 0.189], ["O", 0.6041, 0.9984, 0.1887], ["O", 0.1871, 0.7762, 0.5649], ["O", 0.4646, 0.1033, 0.7886], ["O", 0.9863, 0.2374, 0.2435], ["Sr", 0.8209, 0.1425, 0.4915], ["O", 0.9551, 0.4695, 0.8007], ["O", 0.8319, 0.2431, 0.7675], ["Ga", 0.8419, 0.09, 0.7985], ["O", 0.3867, 0.5211, 0.7809], ["O", 0.772, 0.4091, 0.6172], ["Ga", 0.9145, 0.3357, 0.8678], ["O", 0.7798, 0.4244, 0.913], ["O", 0.6399, 0.0244, 0.4376], ["O", 0.471, 0.8127, 0.2922], ["Sr", 0.0392, 0.9111, 0.381], ["O", 0.9979, 0.236, 0.5223], ["Sr", 0.3988, 0.297, 0.7147], ["Sr", 0.0646, 0.6314, 0.9293], ["O", 0.8247, 0.3921, 0.165]]}, "structure_after_r2scan": {"lattice_angstrom": [[12.095, 0.181, -0.337], [0.181, 12.159, 0.009], [-0.337, 0.009, 12.044]], "sites_fractional": [["O", 0.9099, 0.6414, 0.1219], ["Ga", 0.0182, 0.7183, 0.2012], ["O", 0.7001, 0.0534, 0.8226], ["O", 0.5274, 0.4005, 0.4849], ["Ga", 0.7368, 0.8957, 0.4555], ["O", 0.0107, 0.8665, 0.1798], ["Sr", 0.1978, 0.915, 0.1306], ["Sr", 0.3349, 0.0812, 0.3851], ["Ga", 0.3671, 0.8192, 0.9433], ["Sr", 0.7944, 0.8109, 0.7402], ["O", 0.4165, 0.5434, 0.0189], ["Ga", 0.0567, 0.2844, 0.3929], ["O", 0.4134, 0.1737, 0.5555], ["Sr", 0.3499, 0.1587, 0.0435], ["O", 0.0459, 0.4339, 0.3979], ["Sr", 0.8207, 0.9562, 0.177], ["Ga", 0.3643, 0.9928, 0.8103], ["Ga", 0.6998, 0.5399, 0.5887], ["O", 0.1743, 0.192, 0.3553], ["Sr", 0.9836, 0.4271, 0.6031], ["O", 0.413, 0.5169, 0.2967], ["O", 0.1885, 0.6153, 0.7498], ["Sr", 0.5167, 0.6462, 0.1649], ["O", 0.6711, 0.5531, 0.281], ["O", 0.3766, 0.9098, 0.5253], ["Sr", 0.8854, 0.5251, 0.2938], ["O", 0.6518, 0.2059, 0.5761], ["O", 0.23, 0.8839, 0.3388], ["Sr", 0.5971, 0.9411, 0.9731], ["O", 0.6913, 0.2049, 0.2561], ["O", 0.8025, 0.1505, 0.0761], ["Ga", 0.8141, 0.5464, 0.8241], ["O", 0.6187, 0.3604, 0.0722], ["O", 0.146, 0.6383, 0.1973], ["O", 0.5925, 0.2969, 0.7896], ["O", 0.1925, 0.4794, 0.9385], ["O", 0.0895, 0.9885, 0.5614], ["Ga", 0.9161, 0.6938, 0.4885], ["Sr", 0.491, 0.7479, 0.6235], ["O", 0.9659, 0.0542, 0.8916], ["Sr", 0.1739, 0.6032, 0.4121], ["Ga", 0.4315, 0.5296, 0.45], ["Ga", 0.1849, 0.3522, 0.8544], ["O", 0.2577, 0.0111, 0.7025], ["Ga", 0.6656, 0.2129, 0.1016], ["Ga", 0.8903, 0.2585, 0.1359], ["Sr", 0.5692, 0.383, 0.2796], ["O", 0.3115, 0.4861, 0.5367], ["O", 0.5634, 0.1478, 0.0047], ["O", 0.3119, 0.9666, 0.9489], ["O", 0.858, 0.6747, 0.8896], ["Ga", 0.2357, 0.9173, 0.585], ["O", 0.728, 0.7814, 0.3563], ["O", 0.9855, 0.7001, 0.3563], ["Ga", 0.1448, 0.2113, 0.2009], ["Ga", 0.9833, 0.9199, 0.6378], ["O", 0.702, 0.6064, 0.728], ["O", 0.4681, 0.8225, 0.0648], ["O", 0.0235, 0.6184, 0.5749], ["O", 0.6612, 0.8516, 0.5887], ["Ga", 0.6044, 0.0935, 0.3048], ["Ga", 0.5931, 0.1604, 0.8576], ["O", 0.8031, 0.5927, 0.4861], ["Ga", 0.2651, 0.5072, 0.6744], ["Ga", 0.3112, 0.5718, 0.9051], ["O", 0.3625, 0.0192, 0.194], ["O", 0.4455, 0.852, 0.8145], ["O", 0.7512, 0.8377, 0.0266], ["O", 0.3701, 0.6789, 0.4666], ["Sr", 0.116, 0.1609, 0.6689], ["O", 0.2626, 0.7157, 0.9439], ["Sr", 0.2679, 0.4856, 0.1476], ["O", 0.9652, 0.2877, 0.0106], ["Ga", 0.7049, 0.2946, 0.6887], ["Ga", 0.6733, 0.6526, 0.3913], ["O", 0.4959, 0.1964, 0.345], ["Sr", 0.5541, 0.4724, 0.8983], ["Sr", 0.554, 0.0249, 0.6136], ["O", 0.8751, 0.0228, 0.6679], ["O", 0.0606, 0.2607, 0.8391], ["Ga", 0.0426, 0.16, 0.9627], ["O", 0.2484, 0.2951, 0.1492], ["Ga", 0.7956, 0.6968, 0.0286], ["Ga", 0.3551, 0.8119, 0.3951], ["O", 0.6821, 0.5936, 0.0324], ["Ga", 0.1047, 0.7126, 0.6651], ["O", 0.8465, 0.9784, 0.3809], ["Ga", 0.7379, 0.4537, 0.0621], ["O", 0.294, 0.248, 0.8714], ["O", 0.1294, 0.1089, 0.0824], ["O", 0.889, 0.8289, 0.5482], ["O", 0.0178, 0.81, 0.7434], ["Ga", 0.5172, 0.2517, 0.49], ["O", 0.1869, 0.3785, 0.698], ["O", 0.5828, 0.6074, 0.5061], ["Ga", 0.4717, 0.9142, 0.1942], ["O", 0.6024, 0.9916, 0.1884], ["O", 0.181, 0.781, 0.5614], ["O", 0.471, 0.0938, 0.7925], ["O", 0.996, 0.2343, 0.2466], ["Sr", 0.821, 0.1429, 0.4785], ["O", 0.9493, 0.4739, 0.8022], ["O", 0.8327, 0.2424, 0.7735], ["Ga", 0.8458, 0.0899, 0.8023], ["O", 0.3842, 0.5086, 0.7824], ["O", 0.7684, 0.4103, 0.6249], ["Ga", 0.915, 0.3404, 0.8694], ["O", 0.7787, 0.4269, 0.9137], ["O", 0.6369, 0.021, 0.4351], ["O", 0.4674, 0.8054, 0.298], ["Sr", 0.0364, 0.9025, 0.3823], ["O", 0.9931, 0.2396, 0.5193], ["Sr", 0.3913, 0.286, 0.7111], ["Sr", 0.0607, 0.638, 0.9186], ["O", 0.8288, 0.3921, 0.168]]}, "run_times": ["r²SCAN and HSE06 on the channel's crystal in our DFT code (8 atoms): 8 s on 16 vCPUs (Intel Xeon).", "melt, quench and vibrations of the glass with PET-MAD, 6 runs (115 atoms): 1,985 to 2,246 s each on 4 vCPUs (AMD EPYC).", "r²SCAN relaxation of the glass in our DFT code, 6 runs (115 atoms): 296 to 980 s each on 16 vCPUs (AMD EPYC, Intel Xeon).", "levels of the glass in our DFT code, once with HSE06 and twice with dielectric-dependent PBE0, 6 runs (115 atoms): 406 to 691 s each on 16 vCPUs (AMD EPYC, Intel Xeon).", "melt and quench of the insulator on the channel with PET-MAD, 10 runs (288 atoms): 1,038 to 6,557 s each on 16 vCPUs (AMD EPYC).", "r²SCAN relaxation of the stack in our DFT code, 10 runs (384 atoms): 240 to 430 s each on 16 vCPUs (AMD EPYC)."]}